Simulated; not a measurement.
{"formula": "Cs2PaF7", "space_group": "C2/c", "property": "band gap under pressure", "method": {"name": "r²SCAN, from cells of slightly less and more volume with the shape and atoms relaxed, at 0 K", "program": "dft", "known_error": "In our tests of r²SCAN on nine mostly stiff crystals without moments, the gap's dE/d ln V was on average 1.0 eV from the measured one and its dE/dP 7 meV per GPa, though a soft crystal's error per GPa can be many times that."}, "notes": ["The slopes leave out spin–orbit coupling, which can change them.", "The remaining notes are on the crystal's structure and ground state.", "Few compounds of Pa have been made, so a missing competing phase is likelier than usual.", "Where empty 5f levels set the gap, that in r²SCAN can be far narrower than a hybrid functional's, and we haven't tested it against measurement.", "With spin–orbit coupling a gap in r²SCAN is usually too narrow, so it needn't be nearer the real one than the gap without."], "caution": "Some of these results are doubtful; see the notes after them.", "structure": {"cell": {"a": 14.459, "b": 7.305, "c": 8.3, "beta": 122.63}, "sites": [["Cs", "8f", 0.1703, 0.0122, 0.1197], ["Pa", "4e", 0, 0.4693, 0.25], ["F", "4e", 0, 0.1653, 0.25], ["F", "8f", 0.0688, 0.3778, 0.0752], ["F", "8f", 0.1052, 0.3002, 0.7882], ["F", "8f", 0.1626, 0.38, 0.4725]], "relaxed_in": "r²SCAN", "starting_structure": "a measured one from the Crystallography Open Database"}, "values": {"gap_slope_with_pressure_meV_per_GPa": -27.3, "gap_slope_with_log_volume_eV": 0.95, "least_direct_gap_slope_with_log_volume_eV": 0.95, "hydrostatic_bulk_modulus_GPa": 34.9}, "ground_state": {"method": "r²SCAN", "program": "dft", "energy_above_hull_meV_per_atom": 0, "band_gap_eV": 4.61, "band_gap_with_spin_orbit_eV": 4.34, "magnetic_order": "none"}, "notes_on_the_results": {"notes": ["With 2% less and more volume (steps of 0.02 in ln V), and the shape and atoms relaxed, the pressure changes by +0.75 and −0.64 GPa, which is a bulk modulus of 34.9 GPa. Each 1% of volume changes a by 0.32%, b by 0.33% and c by 0.32%, and the angles too.", "The r²SCAN gap changes by −18 meV when squeezed and by +20 meV when stretched, so dE/d ln V is 0.95 eV and dE/dP is −27.3 meV per GPa.", "The gap stays direct, so the least direct gap has nearly the same slope.", "A slope of under 1 eV in the volume is within the method's error, so even its sign is unsure."]}, "run_times": {"this_property": ["r²SCAN relaxation in a fixed cell, 9 runs (20 atoms, 120 k-points): from 22 s (1 step) to 87 s (7 steps) on 16 vCPUs (AMD EPYC), summing to 7.6 min.", "r²SCAN single point with band energies, 3 runs (20 atoms, bands at 33 k-points): from 10 s (30 k-points) to 11 s (3×3×3 k-mesh) on 16 vCPUs (AMD EPYC), summing to 31 s.", "Together these used 2.2 vCPU-hours."]}}